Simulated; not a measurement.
{"step": "SiClCH3* → SiCH3* + Cl*", "face": "CsCl-type RuSi(110)", "about": "Part of a network of reactions for the thermal atomic layer deposition of RuSi on itself. The slab was cut from the crystal at rev-vdW-DF2's lattice (a = 2.931 Å), and is 6.3 Å thick, with its lowest 50% of atoms held and Ru and Si outermost. In rev-vdW-DF2 it had the lowest surface energy of 8 endings of 5 low-index faces that aren't polar, each in its smallest cell, at chemical potentials midway between those of the film's equilibria with its two neighbouring solids. In rev-vdW-DF2's tests of this slab with Cl, CO and an adatom, a finer k-mesh than the energies' moved an energy of adsorption by up to 0.03 eV (1.5%), a wider cell (where the site was the same) by 0.02 eV (1.1%), and more held layers by 0.04 eV (2.2%), where the percentages are of those energies' mean size. The film is taken to be this form of the crystal, though it may grow in another, or be amorphous.", "method": "Plane-wave PAW DFT in our DFT code. rev-vdW-DF2 made the structures and vibrations, from starts that learned potentials proposed, and r²SCAN+rVV10, optB88-vdW and RPBE are single points on those structures. optB88-vdW is close kin to rev-vdW-DF2, so their agreement shows little, and RPBE has no dispersion, so it binds large fragments too weakly. A star marks what is adsorbed. Each fragment is alone in its cell on a clean face, where a film that grows is crowded and rough. Energies are electronic, with no zero-point energy unless they say so. The slab is Ru32Si32, with its lowest 32 atoms held, in a cell of 0.97 nm² by 22.5 Å, with a dipole correction. Its k-mesh is 2×2 shifted for structures and 3×3 for energies, which are extrapolated from a Gaussian smearing of 0.2 eV. Each energy had a search for lower electronic states. rev-vdW-DF2's also tested for a magnet, and the other methods have spin only where it found one. Wavenumbers are with the slab held still, so by the reduced mass the stretch of a bond to one of its atoms is too low, by up to about half where that atom is much the lighter. Reactants and products are each at their lowest found, and apart, from runs that aren't among those timed here. Atoms count as bonded within 1.22 times the sum of their covalent radii plus 0.1 Å, and hollows of different stacking aren't told apart.", "search": "The learned potential PET-MAD began 18 scans and 40 guesses with the bonds half made, and refined the lowest, which it also tried at 24 other places. Another learned potential climbed from 32 copies of the lowest tops. DFT tried 2 of the lowest paths, and a lower one may exist. Moves between sites and conformers are taken to be faster than the step. One calculator jumped between all these structures, which is the likely cause of any warning on its trajectory's energy.", "known_errors": ["Against 15 barriers of small molecules on Ru, Rh, Ir and NiAl, derived from measurements (three are those of functionals that match molecular beams, one of them RPBE), the mean absolute error was 0.41 eV (46% of the mean size) in rev-vdW-DF2, 0.50 (55%) in r²SCAN+rVV10, 0.35 (39%) in optB88-vdW and 0.16 (18%) in RPBE. On average rev-vdW-DF2 put the 7 from the gas 0.56 eV (77%) too low, the 5 splittings on the surface 0.29 eV (31%) too low and the 3 recombinations 0.28 eV (22%) too high. In rev-vdW-DF2, 29 differences between them of over 0.2 eV (0.87 on average) were 58% off, and 86% had the right sign. So rev-vdW-DF2 missed our pass mark (0.2 eV and 25%, with differences under 50% off and 85% right in sign). RPBE met it. Trends between faces are barely tested. No measured case had a halogen, a precursor or a large ligand, or was on Mo or a silicide.", "A random 162 steps were searched again on PET-MAD alone, about three times as hard and from another seed. In rev-vdW-DF2 its top was over 0.1 eV lower (about 14% of a typical barrier) in 24, and that much higher in 11. Only 10 of the lower ones were converged saddles that lead to the products, and those were at most 0.5 eV lower.", "As a test of the program alone, VASP made r²SCAN+rVV10 single points on the same structures for 1099 steps of smaller fragments without spin. Its barriers differed from our DFT code's by a mean 0.004 eV (0.6% of their mean size), and by at most 0.03."], "outcome": "The top is a saddle that was converged on DFT's forces, with a negative curvature along its mode. DFT relaxations from its two sides gave the structures before and after it. Those could stop at 0.05 eV/Å, so either may be a shelf and no true minimum.", "top_above_the_reactants_eV": {"rev-vdW-DF2": 0.46, "r²SCAN+rVV10": 0.47, "optB88-vdW": 0.51, "RPBE": 0.57, "range": "0.11 eV, 22% of their mean size (0.05 eV without RPBE)"}, "reaction_energy_eV": {"rev-vdW-DF2": 0.47, "r²SCAN+rVV10": 0.44, "optB88-vdW": 0.55, "RPBE": 0.58, "range": "0.14 eV, 27% of their mean size (0.11 eV without RPBE)", "signs": "agree"}, "rates": {"about": "By transition-state theory, at kT/h over the highest in free energy of the top and the two sides, with no tunnelling, diffusion or count of equivalent paths. Where two fragments meet, a constant is per site, and is to be multiplied by both coverages. The adsorbate's atoms vibrate harmonically on a rigid slab, with imaginary modes and those under 50 cm⁻¹ raised to that, which understates the entropy of what is loosely bound.", "°C": [200, 300, 400], "forward": {"rev-vdW-DF2_zero_point_change_to_the_top_eV": -0.02, "rev-vdW-DF2_prefactor_over_the_top_at_300_°C_per_s": "2.6e+12", "log10_rate_constant_per_s": {"rev-vdW-DF2": [7.6, 8.5, 9.1], "r²SCAN+rVV10": [7.6, 8.4, 9.1], "optB88-vdW": [7.2, 8.1, 8.8], "RPBE": [6.5, 7.5, 8.3], "range": [1.1, 1.0, 0.8], "range_without_RPBE": [0.4, 0.4, 0.3]}}, "backward": {"rev-vdW-DF2_zero_point_change_to_the_top_eV": 0.01, "rev-vdW-DF2_prefactor_over_the_top_at_300_°C_per_s": "4.4e+11", "log10_rate_constant_per_s": {"rev-vdW-DF2": [11.6, 11.6, 11.6], "r²SCAN+rVV10": [11.3, 11.3, 11.4], "optB88-vdW": [12.1, 12.0, 11.9], "RPBE": [11.7, 11.7, 11.7], "range": [0.8, 0.7, 0.5], "range_without_RPBE": [0.8, 0.7, 0.5]}}}, "in_rev-vdW-DF2": {"apart": {"SiClCH3*": "Si to 2 Ru and 1 Si", "SiCH3*": "Si to 2 Ru and 1 Si", "Cl*": "Cl to 2 Ru"}, "along_the_path": {"before": {"eV_against_the_top_on_the_structures_mesh": -0.45, "parting_Si5–Cl6_Å": 2.12, "bonded": "Si to 2 Ru and 1 Si"}, "top": {"eV_against_the_top_on_the_structures_mesh": 0.0, "parting_Si5–Cl6_Å": 2.63, "bonded": "Si to 2 Ru and 1 Si; Cl to 1 Ru"}, "after": {"eV_against_the_top_on_the_structures_mesh": -0.05, "parting_Si5–Cl6_Å": 3.7, "bonded": "Si to 2 Ru and 2 Si; Cl to 1 Ru"}}, "at_the_top": {"bonds_to_the_slab_Å": {"Si5–Ru(s)": [2.33, 2.43], "Si5–Si(s)": [2.6], "Cl6–Ru(s)": [2.67]}, "own_bonds_Å": {"C1–H2": 1.1, "C1–H3": 1.1, "C1–H4": 1.1, "C1–Si5": 1.87, "Si5–Cl6": 2.63}, "bader_charge_e": 0.1, "bader_charges_e": {"C1": -0.73, "H2": 0.04, "H3": 0.04, "H4": 0.04, "Si5": 1.26, "Cl6": -0.56}, "work_function_eV": {"clean": 5.14, "with_it": 4.75}, "d_band_centre_of_the_bonded_atoms_when_clean_eV": -1.33, "largest_move_of_a_slab_atom_Å": 0.23, "wavenumbers_cm-1": "55i 76 87 111 142 152 195 217 283 701 725 748 1212 1383 1390 2941 3025 3037", "structure_Å": "C1 0.00 0.00 3.61; H2 -0.75 0.80 3.73; H3 -0.34 -0.91 4.12; H4 0.95 0.33 4.06; Si5 0.21 -0.31 1.78; Cl6 1.93 -2.25 2.28; Si(s) 1.74 -1.06 -0.20; Ru(s) 0.79 1.22 -0.01; Ru(s) -0.94 -1.09 -0.10; Ru(s) 2.48 -3.41 -0.05"}}, "notes": ["In optB88-vdW the top lies below the reactants or the products, so the barrier is only the rise to the higher of those."], "run_times": ["a search for a fragment's poses with the learned potential PET-MAD (70 atoms): 544 s on 16 vCPUs (AMD EPYC).", "a search for a step's saddles with the learned potential PET-MAD (70 atoms): 930 s on 16 vCPUs (AMD EPYC).", "rev-vdW-DF2 search for a saddle and its ends in our DFT code, with the learned potential PET-MAD choosing the steps, 2 runs (70 atoms): 320 to 331 s each on 16 vCPUs (AMD EPYC).", "rev-vdW-DF2 relaxation of a slab in our DFT code (64 atoms): 22 s on 16 vCPUs (AMD EPYC).", "rev-vdW-DF2 single point on a slab in our DFT code, with a search for lower electronic states, 3 runs (64 to 70 atoms): 13 to 273 s each on 16 vCPUs (AMD EPYC).", "r²SCAN+rVV10 single point on a slab in our DFT code, with a search for lower electronic states, 2 runs (64 to 70 atoms): 57 to 112 s each on 16 vCPUs (AMD EPYC).", "optB88-vdW single point on a slab in our DFT code, with a search for lower electronic states, 2 runs (64 to 70 atoms): 25 to 50 s each on 16 vCPUs (AMD EPYC).", "RPBE single point on a slab in our DFT code, with a search for lower electronic states, 2 runs (64 to 70 atoms): 15 to 32 s each on 16 vCPUs (AMD EPYC).", "searches for saddles and their ends with a learned potential, and not DFT (70 atoms): 11 s on one shared H100.", "rev-vdW-DF2 force constants of an adsorbate by finite differences in our DFT code (70 atoms): 567 s on 16 vCPUs (AMD EPYC)."]}